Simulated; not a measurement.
{"formula": "V3Fe", "space_group": "Pm-3n", "property": "magnetocrystalline anisotropy and orbital moments", "method": {"name": "r²SCAN with spin–orbit coupling, by second variation with a local stand-in for r²SCAN's exchange–correlation kernel in the spins' response", "program": "dft", "known_error": "We haven't tested its orbital moments against measurements."}, "notes": ["In the calculated order, spins are opposed in half of the Fe–Fe pairs at 4.02 Å and in all at 4.64 Å. The real crystal's pattern can be another.", "Orbital moments are means over a site's atoms, within atomic spheres, in second variation, and positive where parallel to the atom's spin.", "The finest k-mesh has 216 points, with 116 empty bands and a smearing of 0.1 eV.", "The remaining notes are on the crystal's structure and ground state.", "A real form can lie above another if it is made at high pressure or temperature. DFT can also misrank two forms, as r²SCAN puts rutile above anatase, and hcp Co above bcc.", "r²SCAN puts the magnetic metals Cr, Fe and Co too low in energy beside many of their compounds, so one that has been made can seem unstable, most of all where that element is among its competing phases.", "r²SCAN can give a metal moments that are too large, or that the real one lacks, and can choose the wrong order."], "values": {"anisotropy_constant_MJ_per_m3": null, "orbital_moments_μB": {"spins along a": {"Fe": 0.026}}}, "structure": {"cell": {"a": 4.64}, "sites": [["V", "6c", 0.25, 0, 0.5], ["Fe", "2a", 0, 0, 0]], "relaxed_in": "r²SCAN", "starting_structure": "a calculated one from the Materials Project"}, "ground_state": {"method": "r²SCAN", "program": "dft", "energy_above_hull_meV_per_atom": 13, "magnetic_order": "antiferromagnetic"}, "notes_on_the_results": {"notes": ["Spin–orbit coupling is added to the collinear state by second variation. In r²SCAN the spin moments within atomic spheres are Fe ±1.62 μB.", "The crystal and its order are cubic, so to second order in the coupling no direction is favoured. The fourth-order constant that is left isn't calculated. In a metal it is usually some hundredths of a MJ/m³, but can be much more where an atom has a large orbital moment.", "The remaining notes are on the crystal's structure and ground state.", "The crystal lies 13 meV per atom above another structure of this formula, one built by analogy with a form of Mn₃Fe, in space group P4/mmm."]}, "run_times": {"this_property": ["r²SCAN single point with force-theorem magnetic anisotropy (16 atoms, 6×6×6 k-mesh, spin-polarised): 2.1 min on 4 vCPUs (Intel Xeon)."]}}